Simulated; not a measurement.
{"formula": "C10H12O4S", "space_group": "P2_1", "property": "effective masses", "method": {"name": "r²SCAN+rVV10 without spin–orbit coupling or phonons, as the bare bands' conductivity masses, averaged over each edge's carriers at 300 K", "program": "The DFT code and BoltzTraP2 26.3.1"}, "notes": ["A carrier's mass is the harmonic mean over directions.", "The distance to the next band is the least at one k-point, among the states within 0.1 eV of the edge.", "Values are capped at 50 mₑ. A heavier mass is only rough, and the interpolation's noise can make it far too light.", "Coordinates of k are in the reciprocal axes of the conventional cell.", "The remaining notes are on the crystal's structure and ground state.", "In a crystal of molecules, the gap in r²SCAN+rVV10 was typically 35 to 45% narrower than by G₀W₀ in our tests."], "values": {"electron_mass_mₑ": 5.2, "electron_masses_by_direction_mₑ": {"along b": 2.0, "at 2° from a": 17, "at 2° from the normal to the ab plane": "over 50"}, "electron_density_of_states_mass_mₑ": 9.2, "effective_density_of_conduction_states_at_300_K_per_cm3": 7e+20, "conduction_bottom_at": "near k = (0.01, 0.41, 0.11)", "distance_to_the_next_conduction_band_eV": 0.0, "hole_mass_mₑ": 4.7, "hole_masses_by_direction_mₑ": {"along b": 1.7, "at 2° from a": 23, "at 2° from the normal to the ab plane": "over 50"}, "hole_density_of_states_mass_mₑ": 10, "effective_density_of_valence_states_at_300_K_per_cm3": 8e+20, "valence_top_at": "near k = (0.52, 0.45, −0.28)", "distance_to_the_next_valence_band_eV": 0.0}, "structure": {"cell": {"a": 8.658, "b": 5.634, "c": 11.131, "beta": 111.13}, "sites": [["C", "2a", -0.0004, 0, 0.116], ["C", "2a", 0.0903, 0.2206, 0.3586], ["C", "2a", 0.1011, 0.038, 0.4457], ["C", "2a", 0.1848, 0.0051, 0.153], ["C", "2a", 0.2051, 0.405, 0.3866], ["C", "2a", 0.2305, 0.0413, 0.5642], ["C", "2a", 0.3328, 0.4063, 0.5062], ["C", "2a", 0.3455, 0.2255, 0.5945], ["C", "2a", 0.4164, 0.2343, 0.1588], ["C", "2a", 0.4466, 0.4278, 0.077], ["H", "2a", 0.0092, 0.8976, 0.4212], ["H", "2a", 0.0389, 0.3248, 0.8644], ["H", "2a", 0.0644, 0.5473, 0.985], ["H", "2a", 0.1951, 0.5432, 0.3164], ["H", "2a", 0.2413, 0.8998, 0.6327], ["H", "2a", 0.3927, 0.5953, 0.0914], ["H", "2a", 0.3932, 0.3804, 0.9753], ["H", "2a", 0.4231, 0.5487, 0.5301], ["H", "2a", 0.4463, 0.2292, 0.6869], ["H", "2a", 0.4676, 0.0648, 0.1448], ["H", "2a", 0.4657, 0.2768, 0.2616], ["H", "2a", 0.4202, 0.9517, 0.8971], ["O", "2a", 0.0863, 0.9398, 0.8544], ["O", "2a", 0.2151, 0.6061, 0.7771], ["O", "2a", 0.2376, 0.2084, 0.1219], ["O", "2a", 0.273, 0.8411, 0.2073], ["S", "2a", 0.0712, 0.7099, 0.7932]], "relaxed_in": "r²SCAN+rVV10", "starting_structure": "a measured one from the Crystallography Open Database"}, "ground_state": {"method": "r²SCAN+rVV10", "program": "dft", "energy_above_hull_meV_per_atom": 203, "magnetic_order": "none"}, "notes_on_the_results": {"notes": ["Electrons, whose edge lies at a point near k = (0.01, 0.41, 0.11): 1.99 mₑ along b, 17.1 at 2° from a and 70 at 2° from the normal to the ab plane, with a harmonic mean of 5.21. Their density-of-states mass, with all bands and valleys, is 9.23 mₑ. At the edge's own wavevector, the next band lies 0.10 eV higher. Among the states within 0.1 eV of the edge, that vertical distance falls to zero.", "Holes, whose edge lies at a point near k = (0.52, 0.45, −0.28): 1.71 mₑ along b, 23.3 at 2° from a and over 250 at 2° from the normal to the ab plane, with a harmonic mean of 4.74. Their density-of-states mass, with all bands and valleys, is 10.0 mₑ. At the edge's own wavevector, the next band lies 0.03 eV lower. Among the states within 0.1 eV of the edge, that vertical distance falls to zero.", "The remaining notes are on the crystal's structure and ground state.", "Its volume ends 8% smaller than in the measured structure from which it began. The calculation leaves out thermal and zero-point expansion."], "on_the_method": {"known_error": "We have no test on crystals of molecules or on bands as narrow as its electrons' and holes', whose masses depend strongly on the functional, and whose real carriers often hop as small polarons."}}, "run_times": {"this_property": ["r²SCAN+rVV10 single point with band energies, 7 runs (54 atoms, 24 k-points): from 11 s (bands at 2 k-points) to 91 s (bands at 320 k-points) on 16 vCPUs (AMD EPYC), summing to 4.8 min.", "BoltzTraP2, band interpolation and Boltzmann transport (54 atoms, 9 bands, 517 irreducible k-points): 23 s on 4 vCPUs (AMD EPYC).", "Together these used 78 vCPU-minutes."]}}